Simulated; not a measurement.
{"formula": "Li(O2)4", "space_group": "R-3m", "property": "magnetic ground state among collinear orders", "method": {"name": "r²SCAN+rVV10", "program": "dft", "known_error": "On oxides and halides that come out as metals without a U in our tests, it told rightly whether a magnet has a net moment or is an antiferromagnet in 25 of 44, and gave moments to 32 of 38 that have no magnetic order. Its competing phases and elements may have used one too. Put on one zero, their energies agreed within 0.13 meV per atom in nine of ten, but about one magnetic run in fifty ended in another state."}, "notes": ["The moments are spins alone, and a site's is that within a sphere whose radius is about 0.4 of its atom's shortest bond.", "A label such as O2 counts that element's sites, in the structure's order.", "r²SCAN+rVV10 can give a metal moments that are too large, or that the real one lacks, and can choose the wrong order."], "caution": "Some of these results are doubtful; see the notes after them.", "structure": {"cell": {"a": 5.662, "c": 11.28}, "sites": [["Li", "3a", 0, 0, 0], ["O", "6c", 0, 0, 0.4467], ["O", "18h", 0.1653, 0.8347, 0.7784]], "relaxed_in": "r²SCAN+rVV10", "starting_structure": "a calculated one from the Materials Project"}, "values": {"magnetic_order": "ferrimagnetic", "kind_of_order_is_decided_in_this_method": false, "net_moment_μB_per_formula_unit": 3.0, "magnetisation_T": 0.33, "site_moments_μB": {"O2": 0.49, "O1": -0.53}, "spin_polarisation_at_fermi_level_percent": -100, "whole_band_gap_of_the_insulating_spin_eV": 2.03, "list_of_orders": [{"order": "the ground state's order (spins opposed in none of the O2–O2 pairs at 2.81 Å, all of the O1–O2 pairs at 2.83 Å and none of the O2–O2 pairs at 3.01 Å)", "energy_meV_per_magnetic_atom": -57}, {"order": "spins opposed in none of the O2–O2 pairs at 2.81 Å, all of the O1–O2 pairs at 2.83 Å and all of the O2–O2 pairs at 3.01 Å", "energy_meV_per_magnetic_atom": -57}, {"order": "spins opposed in 2/3 of the O2–O2 pairs at 2.81 Å, 2/3 of the O1–O2 pairs at 2.83 Å and 2/3 of the O2–O2 pairs at 3.01 Å", "energy_meV_per_magnetic_atom": -33}, {"order": "parallel spins", "energy_meV_per_magnetic_atom": 0}]}, "ground_state": {"method": "r²SCAN+rVV10", "program": "dft", "energy_above_hull_meV_per_atom": 44}, "notes_on_the_results": {"notes": ["By their coarse meshes of k-points, the list's energies can be several meV off.", "The polarisation is averaged over about 0.1 eV, and is negative since it favours the minority spin.", "The crystal's relaxation began in space group P1 with 9 atoms in the primitive cell, and ended within 0.03 Å of the higher symmetry of space group R-3m.", "The crystal's strongest bonds, judged by their lengths, formed chains before its relaxation, and now form a three-dimensional network.", "Learned potentials relaxed some other structures of this formula and put them higher, and DFT didn't calculate them, so one may still be lower.", "The magnetic order is undecided, since the lowest states are too close to rank with confidence. One of them has opposed spins and no net moment, and the values are for another. Spins are parallel out to 2.81 Å, and opposed in all of the O1–O2 pairs at 2.83 Å and in none of the O2–O2 pairs at 2.85 Å.", "This is the lowest state found from 29 collinear starts. The list's distances and energies, per O, are from rougher runs with fewer k-points, on one structure close to the final one. With the two compared states relaxed and with the full k-points, this state lies 19.4 meV per O below the state that parallel spins led to. Some spins of a parallel start turned over by themselves, so there is no relaxed parallel state to compare with. The list leaves out further states, from −33 up.", "It is a half-metal, with its gap in the majority spin. The crystal's O₂ or O₃ groups have unpaired electrons, which r²SCAN+rVV10 spreads into a band. The superoxides of K, Rb and Cs are really insulators (Kováčik et al., 2012, arXiv:1206.1423), and this crystal may well be one too."]}}